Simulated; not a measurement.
{"formula": "SrV2O6", "space_group": "C2/m", "property": "refractive index and optical absorption", "method": {"name": "r²SCAN by independent particles, moved to HSE06's gap, without excitons, local fields, phonons or spin–orbit coupling", "program": "dft", "known_error": "In our tests on 54 crystals with direct gaps over 1.2 eV, it missed the refractive index measured below the gap by 3% on average, while Abbe numbers were about a quarter too high, and absorption near the edge was often only half the measured."}, "notes": ["The onsets share the error of HSE06's gap. In our tests on 35 oxides of early transition metals to which it gave over 4 eV, HSE06's gap was always wider than the measured one, mostly an edge of absorption, by 1.0 eV on average.", "Coordinates of k are in the reciprocal axes of the conventional cell.", "The remaining notes are on the crystal's structure and ground state.", "In our tests on thirteen oxides of pentavalent V, the gap in r²SCAN was from 13% narrower than the measured one to 30% wider, and more often wider."], "structure": {"cell": {"a": 10.538, "b": 3.704, "c": 7.284, "beta": 103.29}, "sites": [["Sr", "2a", 0, 0, 0], ["V", "4i", 0.2357, 0, 0.6637], ["O", "4i", 0.0947, 0, 0.717], ["O", "4i", 0.2465, 0, 0.3983], ["O", "4i", 0.3529, 0, 0.8632]], "relaxed_in": "r²SCAN", "starting_structure": "a calculated one from the Open Quantum Materials Database"}, "values": {"refractive_index_at_long_wavelengths": 1.94, "electronic_permittivity": 3.78, "refractive_index_at_589_nm": 2.0, "refractive_index_at_589_nm_by_polarisation": {"along b": 1.95, "at 4° from c": 1.98, "nearly perpendicular to the bc plane": 2.08}, "birefringence_at_long_wavelengths": 0.131, "birefringence_at_589_nm": 0.13, "abbe_number": 24, "onset_of_direct_absorption_at_1_per_μm_eV": 4.63, "onset_above_band_gap_eV": 0.06, "onset_of_direct_absorption_at_10_per_μm_eV": 4.67, "direct_absorption_at_589_nm_per_μm": 0, "efficiency_of_an_ideal_solar_cell_0.5_μm_thick_by_direct_absorption_percent": 0.0}, "ground_state": {"method": "r²SCAN", "program": "dft", "energy_above_hull_meV_per_atom": 18, "magnetic_order": "none"}, "notes_on_the_results": {"notes": ["Every transition is moved up by 1.31 eV, which makes the least direct gap 4.63 eV, as in HSE06. The band gap in HSE06 is 4.57 eV, and without phonons nothing is absorbed between the two.", "The transition across r²SCAN's least direct gap, at the zone-boundary point k = (1, 0, 0), is weak: its Kane energy 2|p|²/m is 0.38 eV, as a mean over polarisations. The first transition at that point whose mean Kane energy is 1 eV or more lies 2.27 eV higher. But absorption is strong just above that gap, so the transition across the least direct gap doesn't describe the edge.", "The polarisations' onsets lie close together: their spread, from where one reaches 1 per μm to where all do, is 0.06 eV.", "Up to 12 eV, the mean ε₂, smoothed by 0.1 eV, has 6 peaks, of which the lowest in energy and the most prominent are 3.6 at 5.4 eV, 5.9 at 6.5 eV, 6.3 at 7.3 eV and 4.4 at 9.1 eV.", "The remaining notes are on the crystal's structure and ground state.", "The crystal lies 18 meV per atom above another structure of this formula, a measured one (COD 1540209) in space group Pnma."]}, "run_times": {"this_property": ["HSE06 single point with band energies (9 atoms, 45 k-points, bands at 8 k-points): 11 s on 16 vCPUs (AMD EPYC).", "r²SCAN single point with independent-particle optics (9 atoms, 120 k-points, 60-point k-mesh for the optics, 81 bands, k·p interpolation between the k-points): 44 s on 4 vCPUs (AMD EPYC).", "r²SCAN single point with independent-particle optics (9 atoms, 120 k-points, 1 k-point for the optics, 31 empty bands): 12 s on 4 vCPUs (AMD EPYC).", "Together these used 6.7 vCPU-minutes."]}}